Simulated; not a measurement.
{"series": "interstitial H in a stack of HfO₂/SiO₂ on Si₀.₇₅Ge₀.₂₅(001), by its depth at interface 4, the lower (001) face of Si₀.₇₅Ge₀.₂₅ under SiO₂", "what_changes": "its depth, and with it the local bonds and strain, and the potential of any built-in field, which in a glass is an accident of this small cell", "about": "These values are gathered from the members' own records, and the series may have further members that aren't given here. A pair of members is compared in the methods that have both. The methods disagree on it if two put it in opposite orders, each by more than any stated margin, and it's otherwise too close to tell if one is within that margin. Signs are counted likewise. A percentage is null where the mean size is within the margin. Agreement between methods doesn't show that they're right.", "quantities": [{"quantity": "the formation energy of charge +1, in eV, with atoms exchanged with their elements and the Fermi level at the valence edge of Si₀.₇₅Ge₀.₂₅", "methods_and_checks": ["Plane-wave PAW DFT, with waves that fade out about a cutoff of 510 eV and end at 561, the one k-point (¼, ¼, ¼) and 0.01 eV of Gaussian smearing. The meta-GGA r²SCAN and the screened hybrid HSE06 each relaxed all the atoms, at a fixed lattice. Each cell is a periodic stack of 200 to 350 atoms or so, and a charge's images are corrected for in a model of layered dielectrics. Each charge has the lowest form that a search found near that site with the charge kept at the defect. Where a level lies outside the stack's gap, one of its charges is only metastable, and may lie several eV over a form that gives its carrier to the bands. A layer's band edges are calculated apart, in the same functional on a k-mesh, and lined up by the potential at its inner atoms. They are the bulk material's, and lack a thin layer's confinement, though a monolayer's are those of the lone sheet. A crystal's have r²SCAN's shift from spin–orbit coupling, which nothing else has, and a glass's lie in the tails of its bands. Against 10 measured levels of dangling bonds at Si and SiC under SiO₂, HSE06 was 0.58 eV off on average (28% of the gap). That failed our check, as it did no better between like cases than predicting no change. On Si its +1/0 levels were on average 0.31 eV too low (28%), and its 0/−1 levels 0.13 eV too high (12%). On SiC those of a C adatom over a second-layer C, which may not be the measured centre, were 2.01 eV too high (62%). Against 46 measured levels of main-group defects in bulk crystals, placed in the middle of such stacks' channels, HSE06 gave a value for 43, and was 0.13 eV off on average (7% of the gap). That missed our marks, but beat predicting no change between like cases. Against 24 measured levels of transition metals placed likewise, HSE06 was 0.18 eV off on average (13% of the gap). That passed our check. Against 9 measured levels in insulators, which are less surely assigned, HSE06 gave a value for 7, and was 0.54 eV off on average (8% of the insulator's calculated gap), mostly too low. That missed our marks, but beat predicting no change between like cases. Against 36 measured valence offsets at insulators, HSE06 was 0.73 eV off on average (36% of their size), mostly too low. That missed our marks, but beat predicting no change between like cases. HSE06's isotropic hyperfine couplings were a median of 22% from 9 measured ones. That missed our marks, but beat predicting no change between like cases."], "members": [{"member": "2.8 Å into the amorphous SiO₂ from interface 3, the second interface of SiO₂ with HfO₂ (started beside O194)", "note": "In HSE06's charge 0 the defect's rebonding has left Ge10 short of a bond, about 5 Å away and 1.9 Å into the Si₀.₇₅Ge₀.₂₅ from interface 4, the lower (001) face of Si₀.₇₅Ge₀.₂₅ under SiO₂. In charge 0 an unpaired electron is centred there. A carrier on such an atom counts as staying at the defect, but the place given and the model of the images don't follow it there. In a cell of twice the area, charge −1 relaxed to other bonds, which is part of its change there.", "HSE06": 0.2, "HISS": 0.03}, {"member": "2.0 Å into the amorphous SiO₂ from interface 4, the lower (001) face of Si₀.₇₅Ge₀.₂₅ under SiO₂ (started beside O112)", "note": "In HSE06's charge 0 and −1 the defect's rebonding has left Ge10 short of a bond, about 5 Å away and 1.7 Å into the Si₀.₇₅Ge₀.₂₅ from interface 4, the lower (001) face of Si₀.₇₅Ge₀.₂₅ under SiO₂. In charge 0 an unpaired electron is centred there. A carrier on such an atom counts as staying at the defect, but the place given and the model of the images don't follow it there. ", "HSE06": -0.01, "HISS": -0.17}, {"member": "0.9 Å into the Si₀.₇₅Ge₀.₂₅ from interface 4, the lower (001) face of Si₀.₇₅Ge₀.₂₅ under SiO₂ (started beside O113)", "HSE06": 0.62, "HISS": 0.43, "r²SCAN": 0.8}, {"member": "0.9 Å into the Si₀.₇₅Ge₀.₂₅ from interface 4, the lower (001) face of Si₀.₇₅Ge₀.₂₅ under SiO₂ (started beside O109)", "HSE06": 0.62, "HISS": 0.43, "r²SCAN": 0.8}, {"member": "1.0 Å into the Si₀.₇₅Ge₀.₂₅ from interface 4, the lower (001) face of Si₀.₇₅Ge₀.₂₅ under SiO₂ (started beside Si2)", "note": "In charge +1 the atoms ended in different forms in HSE06 and r²SCAN, so part of their difference is one of structure.", "HSE06": 0.6, "HISS": 0.44, "r²SCAN": 0.79}, {"member": "1.4 Å into the Si₀.₇₅Ge₀.₂₅ from interface 4, the lower (001) face of Si₀.₇₅Ge₀.₂₅ under SiO₂ (started beside Si18)", "note": "In charge 0 and −1 the atoms ended in different forms in HSE06 and r²SCAN, so part of their difference is one of structure."}, {"member": "6.7 Å into the Si₀.₇₅Ge₀.₂₅ from interface 4, the lower (001) face of Si₀.₇₅Ge₀.₂₅ under SiO₂ (started beside Si42)", "HSE06": 1.07, "HISS": 0.92, "r²SCAN": 1.24}]}, {"quantity": "the level +1/−1, in eV over the valence edge of Si₀.₇₅Ge₀.₂₅", "methods_and_checks": ["Plane-wave PAW DFT, with waves that fade out about a cutoff of 510 eV and end at 561, the one k-point (¼, ¼, ¼) and 0.01 eV of Gaussian smearing. The meta-GGA r²SCAN and the screened hybrid HSE06 each relaxed all the atoms, at a fixed lattice. Each cell is a periodic stack of 200 to 350 atoms or so, and a charge's images are corrected for in a model of layered dielectrics. Each charge has the lowest form that a search found near that site with the charge kept at the defect. Where a level lies outside the stack's gap, one of its charges is only metastable, and may lie several eV over a form that gives its carrier to the bands. A layer's band edges are calculated apart, in the same functional on a k-mesh, and lined up by the potential at its inner atoms. They are the bulk material's, and lack a thin layer's confinement, though a monolayer's are those of the lone sheet. A crystal's have r²SCAN's shift from spin–orbit coupling, which nothing else has, and a glass's lie in the tails of its bands. Against 10 measured levels of dangling bonds at Si and SiC under SiO₂, HSE06 was 0.58 eV off on average (28% of the gap). That failed our check, as it did no better between like cases than predicting no change. On Si its +1/0 levels were on average 0.31 eV too low (28%), and its 0/−1 levels 0.13 eV too high (12%). On SiC those of a C adatom over a second-layer C, which may not be the measured centre, were 2.01 eV too high (62%). Against 46 measured levels of main-group defects in bulk crystals, placed in the middle of such stacks' channels, HSE06 gave a value for 43, and was 0.13 eV off on average (7% of the gap). That missed our marks, but beat predicting no change between like cases. Against 24 measured levels of transition metals placed likewise, HSE06 was 0.18 eV off on average (13% of the gap). That passed our check. Against 9 measured levels in insulators, which are less surely assigned, HSE06 gave a value for 7, and was 0.54 eV off on average (8% of the insulator's calculated gap), mostly too low. That missed our marks, but beat predicting no change between like cases. Against 36 measured valence offsets at insulators, HSE06 was 0.73 eV off on average (36% of their size), mostly too low. That missed our marks, but beat predicting no change between like cases. HSE06's isotropic hyperfine couplings were a median of 22% from 9 measured ones. That missed our marks, but beat predicting no change between like cases."], "members": [{"member": "in charge +1, 2.8 Å into the amorphous SiO₂ from interface 3, the second interface of SiO₂ with HfO₂; in charge −1, 2.0 Å into the amorphous SiO₂ from interface 4, the lower (001) face of Si₀.₇₅Ge₀.₂₅ under SiO₂ (started beside O194)", "note": "In HSE06's charge 0 the defect's rebonding has left Ge10 short of a bond, about 5 Å away and 1.9 Å into the Si₀.₇₅Ge₀.₂₅ from interface 4, the lower (001) face of Si₀.₇₅Ge₀.₂₅ under SiO₂. In charge 0 an unpaired electron is centred there. A carrier on such an atom counts as staying at the defect, but the place given and the model of the images don't follow it there. In a cell of twice the area, charge −1 relaxed to other bonds, which is part of its change there.", "HSE06": 0.16, "HISS": 0.3, "TASK": -0.24, "r²SCAN": -0.12}, {"member": "in charge +1, 2.0 Å into the amorphous SiO₂ from interface 4, the lower (001) face of Si₀.₇₅Ge₀.₂₅ under SiO₂; in charge −1, 1.3 Å into the amorphous SiO₂ from interface 4, the lower (001) face of Si₀.₇₅Ge₀.₂₅ under SiO₂ (started beside O112)", "note": "In HSE06's charge 0 and −1 the defect's rebonding has left Ge10 short of a bond, about 5 Å away and 1.7 Å into the Si₀.₇₅Ge₀.₂₅ from interface 4, the lower (001) face of Si₀.₇₅Ge₀.₂₅ under SiO₂. In charge 0 an unpaired electron is centred there. A carrier on such an atom counts as staying at the defect, but the place given and the model of the images don't follow it there. ", "HSE06": 0.9, "r²SCAN": 0.58}, {"member": "in charge +1, 0.9 Å into the Si₀.₇₅Ge₀.₂₅ from interface 4, the lower (001) face of Si₀.₇₅Ge₀.₂₅ under SiO₂; in charge −1, 2.0 Å into the amorphous SiO₂ from interface 4, the lower (001) face of Si₀.₇₅Ge₀.₂₅ under SiO₂ (started beside O113)", "HSE06": -0.04, "HISS": 0.12, "TASK": -0.31, "r²SCAN": -0.28}, {"member": "in charge +1, 0.9 Å into the Si₀.₇₅Ge₀.₂₅ from interface 4, the lower (001) face of Si₀.₇₅Ge₀.₂₅ under SiO₂; in charge −1, 0.4 Å into the Si₀.₇₅Ge₀.₂₅ from interface 4, the lower (001) face of Si₀.₇₅Ge₀.₂₅ under SiO₂ (started beside O109)", "HSE06": 0.44, "HISS": 0.65, "TASK": 0.23, "r²SCAN": 0.19}, {"member": "in charge +1, 1.0 Å into the Si₀.₇₅Ge₀.₂₅ from interface 4, the lower (001) face of Si₀.₇₅Ge₀.₂₅ under SiO₂; in charge −1, 0.4 Å into the Si₀.₇₅Ge₀.₂₅ from interface 4, the lower (001) face of Si₀.₇₅Ge₀.₂₅ under SiO₂ (started beside Si2)", "note": "In charge +1 the atoms ended in different forms in HSE06 and r²SCAN, so part of their difference is one of structure.", "HSE06": 0.44, "HISS": 0.65, "TASK": 0.17, "r²SCAN": 0.2}, {"member": "in charge +1, 6.7 Å into the Si₀.₇₅Ge₀.₂₅ from interface 4, the lower (001) face of Si₀.₇₅Ge₀.₂₅ under SiO₂; in charge −1, 6.0 Å into the Si₀.₇₅Ge₀.₂₅ from interface 4, the lower (001) face of Si₀.₇₅Ge₀.₂₅ under SiO₂ (started beside Si42)", "HSE06": 0.5, "HISS": 0.76, "TASK": 0.4, "r²SCAN": 0.3}]}, {"quantity": "the formation energy of charge −1, in eV, with atoms exchanged with their elements and the Fermi level at the valence edge of Si₀.₇₅Ge₀.₂₅", "methods_and_checks": ["Plane-wave PAW DFT, with waves that fade out about a cutoff of 510 eV and end at 561, the one k-point (¼, ¼, ¼) and 0.01 eV of Gaussian smearing. The meta-GGA r²SCAN and the screened hybrid HSE06 each relaxed all the atoms, at a fixed lattice. Each cell is a periodic stack of 200 to 350 atoms or so, and a charge's images are corrected for in a model of layered dielectrics. Each charge has the lowest form that a search found near that site with the charge kept at the defect. Where a level lies outside the stack's gap, one of its charges is only metastable, and may lie several eV over a form that gives its carrier to the bands. A layer's band edges are calculated apart, in the same functional on a k-mesh, and lined up by the potential at its inner atoms. They are the bulk material's, and lack a thin layer's confinement, though a monolayer's are those of the lone sheet. A crystal's have r²SCAN's shift from spin–orbit coupling, which nothing else has, and a glass's lie in the tails of its bands. Against 10 measured levels of dangling bonds at Si and SiC under SiO₂, HSE06 was 0.58 eV off on average (28% of the gap). That failed our check, as it did no better between like cases than predicting no change. On Si its +1/0 levels were on average 0.31 eV too low (28%), and its 0/−1 levels 0.13 eV too high (12%). On SiC those of a C adatom over a second-layer C, which may not be the measured centre, were 2.01 eV too high (62%). Against 46 measured levels of main-group defects in bulk crystals, placed in the middle of such stacks' channels, HSE06 gave a value for 43, and was 0.13 eV off on average (7% of the gap). That missed our marks, but beat predicting no change between like cases. Against 24 measured levels of transition metals placed likewise, HSE06 was 0.18 eV off on average (13% of the gap). That passed our check. Against 9 measured levels in insulators, which are less surely assigned, HSE06 gave a value for 7, and was 0.54 eV off on average (8% of the insulator's calculated gap), mostly too low. That missed our marks, but beat predicting no change between like cases. Against 36 measured valence offsets at insulators, HSE06 was 0.73 eV off on average (36% of their size), mostly too low. That missed our marks, but beat predicting no change between like cases. HSE06's isotropic hyperfine couplings were a median of 22% from 9 measured ones. That missed our marks, but beat predicting no change between like cases."], "members": [{"member": "2.0 Å into the amorphous SiO₂ from interface 4, the lower (001) face of Si₀.₇₅Ge₀.₂₅ under SiO₂ (started beside O113)", "r²SCAN": 0.25}, {"member": "2.0 Å into the amorphous SiO₂ from interface 4, the lower (001) face of Si₀.₇₅Ge₀.₂₅ under SiO₂ (started beside O194)", "note": "In HSE06's charge 0 the defect's rebonding has left Ge10 short of a bond, about 5 Å away and 1.9 Å into the Si₀.₇₅Ge₀.₂₅ from interface 4, the lower (001) face of Si₀.₇₅Ge₀.₂₅ under SiO₂. In charge 0 an unpaired electron is centred there. A carrier on such an atom counts as staying at the defect, but the place given and the model of the images don't follow it there. In a cell of twice the area, charge −1 relaxed to other bonds, which is part of its change there.", "r²SCAN": 0.28}, {"member": "1.3 Å into the amorphous SiO₂ from interface 4, the lower (001) face of Si₀.₇₅Ge₀.₂₅ under SiO₂ (started beside O112)", "note": "In HSE06's charge 0 and −1 the defect's rebonding has left Ge10 short of a bond, about 5 Å away and 1.7 Å into the Si₀.₇₅Ge₀.₂₅ from interface 4, the lower (001) face of Si₀.₇₅Ge₀.₂₅ under SiO₂. In charge 0 an unpaired electron is centred there. A carrier on such an atom counts as staying at the defect, but the place given and the model of the images don't follow it there. ", "HSE06": 1.78, "HISS": 2.1, "r²SCAN": 1.47}, {"member": "0.8 Å into the amorphous SiO₂ from interface 4, the lower (001) face of Si₀.₇₅Ge₀.₂₅ under SiO₂ (started beside Si18)", "note": "In charge 0 and −1 the atoms ended in different forms in HSE06 and r²SCAN, so part of their difference is one of structure.", "HSE06": 1.62, "HISS": 1.94, "r²SCAN": 1.5}, {"member": "0.4 Å into the Si₀.₇₅Ge₀.₂₅ from interface 4, the lower (001) face of Si₀.₇₅Ge₀.₂₅ under SiO₂ (started beside Si2)", "note": "In charge +1 the atoms ended in different forms in HSE06 and r²SCAN, so part of their difference is one of structure.", "HSE06": 1.49, "HISS": 1.74}, {"member": "0.4 Å into the Si₀.₇₅Ge₀.₂₅ from interface 4, the lower (001) face of Si₀.₇₅Ge₀.₂₅ under SiO₂ (started beside O109)", "HSE06": 1.49, "HISS": 1.74}, {"member": "6.0 Å into the Si₀.₇₅Ge₀.₂₅ from interface 4, the lower (001) face of Si₀.₇₅Ge₀.₂₅ under SiO₂ (started beside Si42)", "HSE06": 2.07, "HISS": 2.43, "r²SCAN": 1.84}]}, {"quantity": "the level +1/0, in eV over the valence edge of Si₀.₇₅Ge₀.₂₅", "methods_and_checks": ["Plane-wave PAW DFT, with waves that fade out about a cutoff of 510 eV and end at 561, the one k-point (¼, ¼, ¼) and 0.01 eV of Gaussian smearing. The meta-GGA r²SCAN and the screened hybrid HSE06 each relaxed all the atoms, at a fixed lattice. Each cell is a periodic stack of 200 to 350 atoms or so, and a charge's images are corrected for in a model of layered dielectrics. Each charge has the lowest form that a search found near that site with the charge kept at the defect. Where a level lies outside the stack's gap, one of its charges is only metastable, and may lie several eV over a form that gives its carrier to the bands. A layer's band edges are calculated apart, in the same functional on a k-mesh, and lined up by the potential at its inner atoms. They are the bulk material's, and lack a thin layer's confinement, though a monolayer's are those of the lone sheet. A crystal's have r²SCAN's shift from spin–orbit coupling, which nothing else has, and a glass's lie in the tails of its bands. Against 10 measured levels of dangling bonds at Si and SiC under SiO₂, HSE06 was 0.58 eV off on average (28% of the gap). That failed our check, as it did no better between like cases than predicting no change. On Si its +1/0 levels were on average 0.31 eV too low (28%), and its 0/−1 levels 0.13 eV too high (12%). On SiC those of a C adatom over a second-layer C, which may not be the measured centre, were 2.01 eV too high (62%). Against 46 measured levels of main-group defects in bulk crystals, placed in the middle of such stacks' channels, HSE06 gave a value for 43, and was 0.13 eV off on average (7% of the gap). That missed our marks, but beat predicting no change between like cases. Against 24 measured levels of transition metals placed likewise, HSE06 was 0.18 eV off on average (13% of the gap). That passed our check. Against 9 measured levels in insulators, which are less surely assigned, HSE06 gave a value for 7, and was 0.54 eV off on average (8% of the insulator's calculated gap), mostly too low. That missed our marks, but beat predicting no change between like cases. Against 36 measured valence offsets at insulators, HSE06 was 0.73 eV off on average (36% of their size), mostly too low. That missed our marks, but beat predicting no change between like cases. HSE06's isotropic hyperfine couplings were a median of 22% from 9 measured ones. That missed our marks, but beat predicting no change between like cases."], "members": [{"member": "in charge +1, 2.0 Å into the amorphous SiO₂ from interface 4, the lower (001) face of Si₀.₇₅Ge₀.₂₅ under SiO₂; in charge 0, 1.4 Å into the amorphous SiO₂ from interface 4, the lower (001) face of Si₀.₇₅Ge₀.₂₅ under SiO₂ (started beside O112)", "note": "In HSE06 these two charges are never the lowest together. In HSE06's charge 0 and −1 the defect's rebonding has left Ge10 short of a bond, about 5 Å away and 1.7 Å into the Si₀.₇₅Ge₀.₂₅ from interface 4, the lower (001) face of Si₀.₇₅Ge₀.₂₅ under SiO₂. In charge 0 an unpaired electron is centred there. A carrier on such an atom counts as staying at the defect, but the place given and the model of the images don't follow it there. ", "HISS": 1.31, "TASK": 0.5, "r²SCAN": 0.65}, {"member": "in charge +1, 2.8 Å into the amorphous SiO₂ from interface 3, the second interface of SiO₂ with HfO₂; in charge 0, 0.3 Å into the amorphous SiO₂ from interface 4, the lower (001) face of Si₀.₇₅Ge₀.₂₅ under SiO₂ (started beside O194)", "note": "In HSE06 these two charges are never the lowest together. In HSE06's charge 0 the defect's rebonding has left Ge10 short of a bond, about 5 Å away and 1.9 Å into the Si₀.₇₅Ge₀.₂₅ from interface 4, the lower (001) face of Si₀.₇₅Ge₀.₂₅ under SiO₂. In charge 0 an unpaired electron is centred there. A carrier on such an atom counts as staying at the defect, but the place given and the model of the images don't follow it there. In a cell of twice the area, charge −1 relaxed to other bonds, which is part of its change there.", "HSE06": 1.0}, {"member": "in charge +1, 1.4 Å into the Si₀.₇₅Ge₀.₂₅ from interface 4, the lower (001) face of Si₀.₇₅Ge₀.₂₅ under SiO₂; in charge 0, 0.6 Å into the amorphous SiO₂ from interface 4, the lower (001) face of Si₀.₇₅Ge₀.₂₅ under SiO₂ (started beside Si18)", "note": "In charge 0 and −1 the atoms ended in different forms in HSE06 and r²SCAN, so part of their difference is one of structure.", "HSE06": 0.08, "r²SCAN": 0.05}, {"member": "in charge +1, 0.9 Å into the Si₀.₇₅Ge₀.₂₅ from interface 4, the lower (001) face of Si₀.₇₅Ge₀.₂₅ under SiO₂; in charge 0, 0.4 Å into the Si₀.₇₅Ge₀.₂₅ from interface 4, the lower (001) face of Si₀.₇₅Ge₀.₂₅ under SiO₂ (started beside O109)", "note": "In HSE06 these two charges are never the lowest together.", "HISS": 0.91, "r²SCAN": 0.44}, {"member": "in charge +1, 0.9 Å into the Si₀.₇₅Ge₀.₂₅ from interface 4, the lower (001) face of Si₀.₇₅Ge₀.₂₅ under SiO₂; in charge 0, 0.4 Å into the Si₀.₇₅Ge₀.₂₅ from interface 4, the lower (001) face of Si₀.₇₅Ge₀.₂₅ under SiO₂ (started beside O113)", "note": "In HSE06 these two charges are never the lowest together.", "HISS": 0.88}, {"member": "in charge +1, 1.0 Å into the Si₀.₇₅Ge₀.₂₅ from interface 4, the lower (001) face of Si₀.₇₅Ge₀.₂₅ under SiO₂; in charge 0, 0.5 Å into the Si₀.₇₅Ge₀.₂₅ from interface 4, the lower (001) face of Si₀.₇₅Ge₀.₂₅ under SiO₂ (started beside Si2)", "note": "In HSE06 these two charges are never the lowest together. In charge +1 the atoms ended in different forms in HSE06 and r²SCAN, so part of their difference is one of structure.", "HSE06": 0.65, "TASK": 0.37, "r²SCAN": 0.38}, {"member": "in charge +1, 6.7 Å into the Si₀.₇₅Ge₀.₂₅ from interface 4, the lower (001) face of Si₀.₇₅Ge₀.₂₅ under SiO₂; in charge 0, 6.6 Å into the Si₀.₇₅Ge₀.₂₅ from interface 4, the lower (001) face of Si₀.₇₅Ge₀.₂₅ under SiO₂ (started beside Si42)", "note": "In HSE06 these two charges are never the lowest together.", "HSE06": 0.64, "HISS": 0.87, "TASK": 0.48, "r²SCAN": 0.37}]}, {"quantity": "the formation energy of charge 0, in eV, with atoms exchanged with their elements", "methods_and_checks": ["Plane-wave PAW DFT, with waves that fade out about a cutoff of 510 eV and end at 561, the one k-point (¼, ¼, ¼) and 0.01 eV of Gaussian smearing. The meta-GGA r²SCAN and the screened hybrid HSE06 each relaxed all the atoms, at a fixed lattice. Each cell is a periodic stack of 200 to 350 atoms or so, and a charge's images are corrected for in a model of layered dielectrics. Each charge has the lowest form that a search found near that site with the charge kept at the defect. Where a level lies outside the stack's gap, one of its charges is only metastable, and may lie several eV over a form that gives its carrier to the bands. A layer's band edges are calculated apart, in the same functional on a k-mesh, and lined up by the potential at its inner atoms. They are the bulk material's, and lack a thin layer's confinement, though a monolayer's are those of the lone sheet. A crystal's have r²SCAN's shift from spin–orbit coupling, which nothing else has, and a glass's lie in the tails of its bands. Against 10 measured levels of dangling bonds at Si and SiC under SiO₂, HSE06 was 0.58 eV off on average (28% of the gap). That failed our check, as it did no better between like cases than predicting no change. On Si its +1/0 levels were on average 0.31 eV too low (28%), and its 0/−1 levels 0.13 eV too high (12%). On SiC those of a C adatom over a second-layer C, which may not be the measured centre, were 2.01 eV too high (62%). Against 46 measured levels of main-group defects in bulk crystals, placed in the middle of such stacks' channels, HSE06 gave a value for 43, and was 0.13 eV off on average (7% of the gap). That missed our marks, but beat predicting no change between like cases. Against 24 measured levels of transition metals placed likewise, HSE06 was 0.18 eV off on average (13% of the gap). That passed our check. Against 9 measured levels in insulators, which are less surely assigned, HSE06 gave a value for 7, and was 0.54 eV off on average (8% of the insulator's calculated gap), mostly too low. That missed our marks, but beat predicting no change between like cases. Against 36 measured valence offsets at insulators, HSE06 was 0.73 eV off on average (36% of their size), mostly too low. That missed our marks, but beat predicting no change between like cases. HSE06's isotropic hyperfine couplings were a median of 22% from 9 measured ones. That missed our marks, but beat predicting no change between like cases."], "members": [{"member": "1.4 Å into the amorphous SiO₂ from interface 4, the lower (001) face of Si₀.₇₅Ge₀.₂₅ under SiO₂ (started beside O112)", "note": "In HSE06's charge 0 and −1 the defect's rebonding has left Ge10 short of a bond, about 5 Å away and 1.7 Å into the Si₀.₇₅Ge₀.₂₅ from interface 4, the lower (001) face of Si₀.₇₅Ge₀.₂₅ under SiO₂. In charge 0 an unpaired electron is centred there. A carrier on such an atom counts as staying at the defect, but the place given and the model of the images don't follow it there. ", "HSE06": 1.08, "HISS": 1.13}, {"member": "0.6 Å into the amorphous SiO₂ from interface 4, the lower (001) face of Si₀.₇₅Ge₀.₂₅ under SiO₂ (started beside Si18)", "note": "In charge 0 and −1 the atoms ended in different forms in HSE06 and r²SCAN, so part of their difference is one of structure."}, {"member": "0.3 Å into the amorphous SiO₂ from interface 4, the lower (001) face of Si₀.₇₅Ge₀.₂₅ under SiO₂ (started beside O194)", "note": "In HSE06's charge 0 the defect's rebonding has left Ge10 short of a bond, about 5 Å away and 1.9 Å into the Si₀.₇₅Ge₀.₂₅ from interface 4, the lower (001) face of Si₀.₇₅Ge₀.₂₅ under SiO₂. In charge 0 an unpaired electron is centred there. A carrier on such an atom counts as staying at the defect, but the place given and the model of the images don't follow it there. In a cell of twice the area, charge −1 relaxed to other bonds, which is part of its change there."}, {"member": "0.4 Å into the Si₀.₇₅Ge₀.₂₅ from interface 4, the lower (001) face of Si₀.₇₅Ge₀.₂₅ under SiO₂ (started beside O109)", "HISS": 1.35, "r²SCAN": 1.24}, {"member": "0.4 Å into the Si₀.₇₅Ge₀.₂₅ from interface 4, the lower (001) face of Si₀.₇₅Ge₀.₂₅ under SiO₂ (started beside O113)", "HISS": 1.32}, {"member": "0.5 Å into the Si₀.₇₅Ge₀.₂₅ from interface 4, the lower (001) face of Si₀.₇₅Ge₀.₂₅ under SiO₂ (started beside Si2)", "note": "In charge +1 the atoms ended in different forms in HSE06 and r²SCAN, so part of their difference is one of structure.", "r²SCAN": 1.16}, {"member": "6.6 Å into the Si₀.₇₅Ge₀.₂₅ from interface 4, the lower (001) face of Si₀.₇₅Ge₀.₂₅ under SiO₂ (started beside Si42)", "HSE06": 1.71, "HISS": 1.79, "r²SCAN": 1.61}]}, {"quantity": "the level 0/−1, in eV over the valence edge of Si₀.₇₅Ge₀.₂₅", "methods_and_checks": ["Plane-wave PAW DFT, with waves that fade out about a cutoff of 510 eV and end at 561, the one k-point (¼, ¼, ¼) and 0.01 eV of Gaussian smearing. The meta-GGA r²SCAN and the screened hybrid HSE06 each relaxed all the atoms, at a fixed lattice. Each cell is a periodic stack of 200 to 350 atoms or so, and a charge's images are corrected for in a model of layered dielectrics. Each charge has the lowest form that a search found near that site with the charge kept at the defect. Where a level lies outside the stack's gap, one of its charges is only metastable, and may lie several eV over a form that gives its carrier to the bands. A layer's band edges are calculated apart, in the same functional on a k-mesh, and lined up by the potential at its inner atoms. They are the bulk material's, and lack a thin layer's confinement, though a monolayer's are those of the lone sheet. A crystal's have r²SCAN's shift from spin–orbit coupling, which nothing else has, and a glass's lie in the tails of its bands. Against 10 measured levels of dangling bonds at Si and SiC under SiO₂, HSE06 was 0.58 eV off on average (28% of the gap). That failed our check, as it did no better between like cases than predicting no change. On Si its +1/0 levels were on average 0.31 eV too low (28%), and its 0/−1 levels 0.13 eV too high (12%). On SiC those of a C adatom over a second-layer C, which may not be the measured centre, were 2.01 eV too high (62%). Against 46 measured levels of main-group defects in bulk crystals, placed in the middle of such stacks' channels, HSE06 gave a value for 43, and was 0.13 eV off on average (7% of the gap). That missed our marks, but beat predicting no change between like cases. Against 24 measured levels of transition metals placed likewise, HSE06 was 0.18 eV off on average (13% of the gap). That passed our check. Against 9 measured levels in insulators, which are less surely assigned, HSE06 gave a value for 7, and was 0.54 eV off on average (8% of the insulator's calculated gap), mostly too low. That missed our marks, but beat predicting no change between like cases. Against 36 measured valence offsets at insulators, HSE06 was 0.73 eV off on average (36% of their size), mostly too low. That missed our marks, but beat predicting no change between like cases. HSE06's isotropic hyperfine couplings were a median of 22% from 9 measured ones. That missed our marks, but beat predicting no change between like cases."], "members": [{"member": "in charge 0, 1.4 Å into the amorphous SiO₂ from interface 4, the lower (001) face of Si₀.₇₅Ge₀.₂₅ under SiO₂; in charge −1, 1.3 Å into the amorphous SiO₂ from interface 4, the lower (001) face of Si₀.₇₅Ge₀.₂₅ under SiO₂ (started beside O112)", "note": "In HSE06 these two charges are never the lowest together. In HSE06's charge 0 and −1 the defect's rebonding has left Ge10 short of a bond, about 5 Å away and 1.7 Å into the Si₀.₇₅Ge₀.₂₅ from interface 4, the lower (001) face of Si₀.₇₅Ge₀.₂₅ under SiO₂. In charge 0 an unpaired electron is centred there. A carrier on such an atom counts as staying at the defect, but the place given and the model of the images don't follow it there. ", "HSE06": 0.7, "r²SCAN": 0.51}, {"member": "in charge 0, 0.3 Å into the amorphous SiO₂ from interface 4, the lower (001) face of Si₀.₇₅Ge₀.₂₅ under SiO₂; in charge −1, 2.0 Å into the amorphous SiO₂ from interface 4, the lower (001) face of Si₀.₇₅Ge₀.₂₅ under SiO₂ (started beside O194)", "note": "In HSE06 these two charges are never the lowest together. In HSE06's charge 0 the defect's rebonding has left Ge10 short of a bond, about 5 Å away and 1.9 Å into the Si₀.₇₅Ge₀.₂₅ from interface 4, the lower (001) face of Si₀.₇₅Ge₀.₂₅ under SiO₂. In charge 0 an unpaired electron is centred there. A carrier on such an atom counts as staying at the defect, but the place given and the model of the images don't follow it there. In a cell of twice the area, charge −1 relaxed to other bonds, which is part of its change there."}, {"member": "in charge 0, 0.4 Å into the Si₀.₇₅Ge₀.₂₅ from interface 4, the lower (001) face of Si₀.₇₅Ge₀.₂₅ under SiO₂; in charge −1, 2.0 Å into the amorphous SiO₂ from interface 4, the lower (001) face of Si₀.₇₅Ge₀.₂₅ under SiO₂ (started beside O113)", "note": "In HSE06 these two charges are never the lowest together.", "HISS": -0.65}, {"member": "in charge 0, 0.6 Å into the amorphous SiO₂ from interface 4, the lower (001) face of Si₀.₇₅Ge₀.₂₅ under SiO₂; in charge −1, 0.8 Å into the amorphous SiO₂ from interface 4, the lower (001) face of Si₀.₇₅Ge₀.₂₅ under SiO₂ (started beside Si18)", "note": "In charge 0 and −1 the atoms ended in different forms in HSE06 and r²SCAN, so part of their difference is one of structure.", "HSE06": 0.58, "HISS": 0.84, "TASK": 0.42}, {"member": "in charge 0, 0.4 Å into the Si₀.₇₅Ge₀.₂₅ from interface 4, the lower (001) face of Si₀.₇₅Ge₀.₂₅ under SiO₂; in charge −1, 0.4 Å into the Si₀.₇₅Ge₀.₂₅ from interface 4, the lower (001) face of Si₀.₇₅Ge₀.₂₅ under SiO₂ (started beside O109)", "note": "In HSE06 these two charges are never the lowest together.", "HSE06": 0.15, "HISS": 0.4, "TASK": -0.07, "r²SCAN": -0.06}, {"member": "in charge 0, 0.5 Å into the Si₀.₇₅Ge₀.₂₅ from interface 4, the lower (001) face of Si₀.₇₅Ge₀.₂₅ under SiO₂; in charge −1, 0.4 Å into the Si₀.₇₅Ge₀.₂₅ from interface 4, the lower (001) face of Si₀.₇₅Ge₀.₂₅ under SiO₂ (started beside Si2)", "note": "In HSE06 these two charges are never the lowest together. In charge +1 the atoms ended in different forms in HSE06 and r²SCAN, so part of their difference is one of structure.", "HSE06": 0.23, "HISS": 0.48, "TASK": -0.02, "r²SCAN": 0.02}, {"member": "in charge 0, 6.6 Å into the Si₀.₇₅Ge₀.₂₅ from interface 4, the lower (001) face of Si₀.₇₅Ge₀.₂₅ under SiO₂; in charge −1, 6.0 Å into the Si₀.₇₅Ge₀.₂₅ from interface 4, the lower (001) face of Si₀.₇₅Ge₀.₂₅ under SiO₂ (started beside Si42)", "note": "In HSE06 these two charges are never the lowest together.", "HSE06": 0.37, "HISS": 0.64, "r²SCAN": 0.24}]}]}